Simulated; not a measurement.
{"formula": "YRh3", "space_group": "P6_3/mmc", "property": "relaxed structure and formation energy", "method": {"name": "r²SCAN", "program": "dft", "known_error": "On alloys and other crystals with few anions or none in our tests, it missed measured formation enthalpies by 0.05 eV per atom and volumes by 1.5% on average. Its competing phases and elements may have used one too. Put on one zero, their energies agreed within 0.13 meV per atom in nine of ten, but about one magnetic run in fifty ended in another state."}, "notes": ["A learned potential took the relaxation's first steps, and DFT finished it. No distortion of lower symmetry was looked for, except any that an order of spins or orbitals brings, so the crystal may be unstable against one.", "The hull is built from a list of measured and predicted phases of these elements, in the same method. Most of those were relaxed by a learned potential and then loosely by DFT, which in a few left the potential's cell as it was.", "In our tests the cohesive energies of 22 transition metals missed by 0.4 eV per atom on average, and a compound carries its elements' errors in proportion.", "The states at the Fermi level are averaged over about 0.1 eV.", "A label such as Y1 counts that element's sites, in the structure's order.", "The formation energy is relative to hcp Y (ferromagnetic in r²SCAN, unlike the real metal; the moments lower it by about 40 meV per atom) and fcc Rh.", "The relaxed crystal is itself among the listed phases, one from the Materials Project."], "structure": {"cell": {"a": 5.223, "c": 17.369}, "sites": [["Y", "2c", "1/3", "2/3", 0.25], ["Y", "4f", "1/3", "2/3", 0.0422], ["Rh", "2a", 0, 0, 0], ["Rh", "2b", 0, 0, 0.25], ["Rh", "2d", "1/3", "2/3", 0.75], ["Rh", "12k", 0.1672, 0.3344, 0.6265]], "relaxed_in": "r²SCAN", "before_relaxation": {"source": "a calculated one from the Materials Project", "space_group": "P6_3/mmc", "cell": {"a": 5.229, "c": 17.381}, "sites": [["Y", "2c", "1/3", "2/3", 0.25], ["Y", "4f", "1/3", "2/3", 0.0422], ["Rh", "2a", 0, 0, 0], ["Rh", "2b", 0, 0, 0.25], ["Rh", "2d", "1/3", "2/3", 0.75], ["Rh", "12k", 0.1672, 0.3344, 0.6265]]}}, "values": {"formation_energy_eV_per_atom": -0.598, "energy_above_hull_meV_per_atom": 0, "cohesive_energy_eV_per_atom": 5.71, "band_gap_eV": 0.0, "states_at_fermi_level_per_eV_per_atom": 0.81, "unenhanced_sommerfeld_coefficient_mJ_per_K2_per_mol_of_atoms": 1.91, "density_g_per_cm3": 9.65, "volume_Å3_per_atom": 17.1, "magnetic_order": "none", "dimensions_of_bonding": 3, "is_polar": false, "nearest_neighbours_Å": {"Rh–Rh": 2.6, "Y–Rh": 2.99}, "neighbours": {"Y1": "18 Rh (6 at 3.02 and 12 at 3.38 Å) and 2 Y at 3.61 Å", "Y2": "12 Rh (6 at 2.99, 3 at 3.10 and 3 at 3.29 Å) and 4 Y (3 at 3.35 and 1 at 3.61 Å)", "Rh1": "6 Rh at 2.67 Å and 6 Y at 3.10 Å [icosahedron]", "Rh2": "9 Rh (6 at 2.62 and 3 at 3.02 Å) and 3 Y at 3.02 Å", "Rh3": "9 Rh (6 at 2.62 and 3 at 3.02 Å) and 3 Y at 3.02 Å", "Rh4": "7 Rh (2 at 2.60, 4 at 2.62 and 1 at 2.67 Å) and 5 Y (2 at 2.99, 1 at 3.29 and 2 at 3.38 Å) [icosahedron]"}, "lowest_mixture_of_other_formulas": [{"formula": "YRh2", "space_group": "Fd-3m", "share_of_atoms": 0.75, "formation_energy_eV_per_atom": -0.774, "structure_is_from": "the Materials Project"}, {"formula": "Rh", "share_of_atoms": 0.25}], "energy_above_that_mixture_meV_per_atom": -18}, "measured": ["Measured: band gap 0 eV (CeNi3 type, a metal, no gap)."], "notes_on_the_results": {"notes": ["Learned potentials relaxed some other structures of this formula and put them higher, and DFT didn't calculate them, so one may still be lower. Of those with another symmetry than this one, the nearest are in space groups R-3m and Pm-3m, and are estimated to lie about 5 and 90 meV per atom higher.", "No lower state came from starting with parallel or opposed spins."]}, "run_times": {"relaxation_and_ground_state": ["r²SCAN single point, 21 runs: from 17 s (24 atoms, 98 k-points, light settings) to 2.4 min (24 atoms, 98 k-points, spin-polarised, light settings) on 4 vCPUs, summing to 17 min.", "r²SCAN single point, 3 runs (24 atoms, 98 k-points, spin-polarised, light settings): 10 to 59 s each on 16 vCPUs (AMD EPYC), summing to 79 s.", "r²SCAN single point (48 atoms, 49 k-points, spin-polarised, light settings): 4 s on one H100 GPU.", "r²SCAN relaxation (24 atoms, 147 k-points, 5 steps): 36 s on 4 vCPUs (AMD EPYC).", "r²SCAN single point with band energies (24 atoms, 192 k-points, bands at 78 k-points): 1.9 min on 4 vCPUs (Intel Xeon Platinum 8488C).", "Together these used 98 vCPU-minutes and 4 s of an H100."]}}